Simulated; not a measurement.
{"formula": "La2RhPt3As4", "space_group": "P-4m2", "property": "electric field gradients and quadrupole couplings", "method": {"name": "r²SCAN", "program": "dft", "known_error": "In our tests on 74 crystals, 83 quadrupole couplings of various elements lay typically 10% from the measured ones, and within 25% four times in five, though small ones can be far off."}, "notes": ["The gradients are for atoms at rest. Vzz is the tensor's principal value of largest size. A coupling is the size of eQVzz/h, for the isotope's tabulated quadrupole moment Q (Stone, IAEA, INDC(NDS)-0833, 2021). A site's number counts its element's sites in the structure's order.", "Spin–orbit coupling is left out, which can move the gradients at and beside Pt. In our tests it moved some heavy elements' by next to nothing, and Bi's in Bi₂Se₃ by over half."], "caution": "Some of these results are doubtful; see the notes after them.", "values": {"sites": {"La": {"Vzz_1e21_V_per_m2": -1.09, "asymmetry": 0.1, "isotope": "139La", "quadrupole_coupling_size_MHz": 5.41, "highest_NQR_line_MHz": 1.16}, "Rh": {"Vzz_1e21_V_per_m2": -2.04, "asymmetry": 0.0}, "Pt1": {"Vzz_1e21_V_per_m2": null}, "Pt2": {"Vzz_1e21_V_per_m2": null}, "As1": {"Vzz_1e21_V_per_m2": -5.67, "asymmetry": 0.0, "Vzz_axis": "along c", "isotope": "75As", "quadrupole_coupling_size_MHz": 42.6, "highest_NQR_line_MHz": 21.3}, "As2": {"Vzz_1e21_V_per_m2": -6.51, "asymmetry": 0.0, "Vzz_axis": "along c", "isotope": "75As", "quadrupole_coupling_size_MHz": 48.9, "highest_NQR_line_MHz": 24.5}, "As3": {"Vzz_1e21_V_per_m2": -4.64, "asymmetry": 0.14, "Vzz_axis": "at right angles to c", "isotope": "75As", "quadrupole_coupling_size_MHz": 34.9, "highest_NQR_line_MHz": 17.5}}}, "structure": {"cell": {"a": 4.444, "c": 9.882}, "sites": [["La", "2g", 0, 0.5, 0.2479], ["Rh", "1a", 0, 0, 0], ["Pt", "1b", 0.5, 0.5, 0], ["Pt", "2g", 0, 0.5, 0.6189], ["As", "1c", 0.5, 0.5, 0.5], ["As", "1d", 0, 0, 0.5], ["As", "2g", 0, 0.5, 0.871]], "relaxed_in": "r²SCAN", "starting_structure": "a calculated one from the Alexandria database"}, "ground_state": {"method": "r²SCAN", "program": "dft", "energy_above_hull_meV_per_atom": 79, "magnetic_order": "none"}, "notes_on_the_results": {"notes": ["In 10²¹ V/m², Vzz comes out as −5.57 (asymmetry 0.00) at Pt1 and −3.68 (asymmetry 0.48) at Pt2. That isn't given as a value, since it's what is left of large parts that cancel, on which our codes have disagreed.", "By Löwdin's projections, As1's p orbital along the axis of Vzz holds 1.25 electrons, and the two across it 1.14 each on average; As2's p orbital along the axis of Vzz holds 1.26 electrons, and the two across it 1.13 each on average; As3's p orbital along the axis of Vzz holds 1.23 electrons, and the two across it 1.20 each on average. These counts move charge from anions to cations, so they compare only between sites with like neighbours, and to about 0.03 electron. In our tests an imbalance of under 0.2 electron followed the gradient poorly.", "At La and Rh, a coarser mesh of k-points may change the gradient by up to a quarter, or by 0.04 × 10²¹ V/m² where it is small."]}, "run_times": {"this_property": ["r²SCAN single point with electric field gradients (10 atoms, 2,028 k-points): 31 s on 16 vCPUs (AMD EPYC).", "r²SCAN single point with electric field gradients (10 atoms, 968 k-points): 65 s on 4 vCPUs (AMD EPYC).", "r²SCAN single point (10 atoms, 486 k-points): 68 s on 4 vCPUs (AMD EPYC).", "Together these used 17 vCPU-minutes."]}}